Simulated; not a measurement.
{"formula": "TiPd2Pt", "space_group": "Cmcm", "property": "optical response and colour of a metal", "method": {"name": "r²SCAN", "program": "dft", "known_error": "In our tests on 21 metals, its reflectance near 633 nm missed the measured one by 4 percentage points in the median, but by 19 to 28 in copper, TiN and AuAl₂, and in an earlier test by 38 in VN."}, "notes": ["The spectrum is that of independent particles, without local fields or spin–orbit coupling. The free electrons' damping isn't calculated, but taken as 0.1 eV. The transitions between bands are smeared by 0.1 eV, and their lifetimes, which would smooth peaks and dips, are left out.", "A reflectance is a flat surface's at normal incidence, and the colour is that of its mirror reflection in daylight. They and ε are means over polarisations. The film is free-standing and has that mean ε, and the sunlight is AM1.5G. The sphere is far smaller than the wavelength, and a value for a range is a mean over photon energy. The dip is the lowest clear local minimum from 390 to 750 nm, and its place is only rough.", "The lowest plasmon is taken as the first energy at which ε₁ rises through zero with an ε₂ under 2, or under 5 if that zero is sharp. The strongest peak of energy loss can lie far higher. Over 8 eV ε₁ often grazes zero, so the plasmon can be many eV wide, and another zero could have counted. Its energy hasn't been tested against measurement."], "caution": "The crystal's structure or ground state is in some doubt; see the notes after the results.", "structure": {"cell": {"a": 5.505, "b": 9.643, "c": 4.48}, "sites": [["Ti", "4c", 0, 0.1712, 0.25], ["Pd", "8g", 0.2486, 0.9188, 0.25], ["Pt", "4c", 0, 0.6695, 0.25]], "relaxed_in": "r²SCAN", "starting_structure": "a calculated one from the Alexandria database"}, "values": {"unscreened_plasma_energy_of_free_electrons_eV": 2.7, "least_unscreened_plasma_energy_over_polarisations_eV": 2.39, "polarisation_of_plasmon_and_onset": "along c", "lowest_plasmon_eV": 9.8, "interband_onset_eV": null, "reflectance_percent": {"450 nm": 62, "550 nm": 63, "633 nm": 63, "650 nm": 63}, "permittivity_at_633_nm": {"ε1": 5.9, "ε2": 42}, "dip_in_reflectance": {"wavelength_nm": 500, "reflectance_percent": 61}, "interband_ε2": {"0.5 eV": 14, "0.75 eV": 23, "1 eV": 33, "1.25 eV": 42, "1.5 eV": 48, "2 eV": 42, "3 eV": 27, "5 eV": 6.9}, "colour_CIELAB": {"L*": 83, "a*": 1, "b*": 0, "C*": 1}, "sunlight_absorbed_by_an_opaque_piece_percent": 38, "daylight_through_a_10_nm_film_percent": 11, "width_of_hyperbolic_range_eV": 0.0, "absorption_of_a_small_sphere_in_water_um2_per_um3": {"400 to 700 nm": 7.7, "700 to 1350 nm": 2.0}, "mean_interband_ε2_from_800_to_2500_nm": 33}, "ground_state": {"method": "r²SCAN", "program": "dft", "energy_above_hull_meV_per_atom": 16, "magnetic_order": "none"}, "notes_on_the_results": {"notes": ["The free electrons' plasma energy is 2.70 eV (2.4 along a, 2.7 along b and 3.0 along c). The plasmon is given for light polarised along c, where the crystal conducts best. That polarisation's ε₁ first rises through zero at 0.43 eV, but with an ε₂ of 33 that is too damped to count as a plasmon. The lowest zero that is sharp, or has little loss, is the plasmon at 9.80 eV.", "Up to 8 eV, the mean ε₂ of the transitions between bands has a local peak of 51 at 1.6 eV. For light polarised along c, the ε₂ of the transitions between bands is already over 1 at 0.3 eV, the lowest energy that is looked at, so no onset is given. A clear window, in which it stays under 1 just above the plasmon, is looked for only where the plasmon lies under 5 eV.", "At 633 nm, by axis, ε is 11 + 47i along a, 6.6 + 40i along b and −0.11 + 39i along c.", "The absorption of a small sphere of it in water has no strong, clear peak between 0.5 and 5 eV, but rises to 74 μm² per μm³ by 5 eV. The sphere's plasmon needs ε₁ near −3.5 and a small ε₂.", "From 2.36 eV to 2.79 eV, ε₁ is negative for one polarisation and positive for another, and that is the widest of several such stretches. But to count as hyperbolic it has to be larger in size than ε₂ in both, and no such range is 0.05 eV wide. Within that stretch it comes nearest at 2.48 eV, where ε is −4.9 + 33i along a, 0.75 + 32i along b and 2.8 + 28i along c.", "The remaining notes are on the crystal's structure and ground state.", "Learned potentials relaxed some other structures of this formula and put them higher, and DFT didn't calculate them, so one may still be lower."]}, "run_times": {"this_property": ["r²SCAN single point with independent-particle optics (8 atoms, 504 k-points, 252-point k-mesh for the optics, 144 bands, k·p interpolation between the k-points): 3.5 min on 4 vCPUs (Intel Xeon)."]}}